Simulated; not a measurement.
{"formula": "Ti2Nb3Al4", "space_group": "C2/m", "property": "relaxed structure and formation energy", "method": {"name": "r²SCAN", "program": "our DFT code", "known_error": "On alloys and other crystals with few anions or none in our tests, it missed measured formation enthalpies by 0.05 eV per atom and volumes by 1.5% on average. Its competing phases and elements may have used any of our builds. Put on one zero, their energies agreed within 0.13 meV per atom in nine of ten, but about one magnetic run in fifty ended in another state."}, "notes": ["A learned potential took the relaxation's first steps, and DFT finished it. No distortion of lower symmetry was looked for, except any that an order of spins or orbitals brings, so the crystal may be unstable against one.", "The hull is built from a list of measured and predicted phases of these elements, in the same method. Most of those were relaxed by a learned potential and then loosely by DFT, which in a few left the potential's cell as it was.", "In our tests the cohesive energies of 22 transition metals missed by 0.4 eV per atom on average, and a compound carries its elements' errors in proportion.", "The states at the Fermi level are averaged over about 0.1 eV.", "A label such as Nb1 counts that element's sites, in the structure's order.", "The formation energy is relative to ω-Ti (lower in r²SCAN than its usual form), bcc Nb and fcc Al.", "Our list of phases has no other structure of this formula, so none was compared."], "values": {"formation_energy_eV_per_atom": -0.367, "energy_above_hull_meV_per_atom": 39, "cohesive_energy_eV_per_atom": 5.15, "band_gap_eV": 0.0, "states_at_fermi_level_per_eV_per_atom": 0.52, "unenhanced_sommerfeld_coefficient_mJ_per_K2_per_mol_of_atoms": 1.23, "density_g_per_cm3": 5.36, "volume_Å3_per_atom": 16.6, "magnetic_order": "none", "dimensions_of_bonding": 3, "is_polar": false, "nearest_neighbours_Å": {"Ti–Nb": 2.76, "Al–Al": 2.8, "Nb–Al": 2.82}, "neighbours": {"Ti": "5 Nb (2 at 2.76, 2 at 2.81 and 1 at 3.15 Å) and 7 Al at 2.82 to 2.97 Å [cuboctahedron]", "Nb1": "4 Ti at 2.76 Å and 8 Al (4 at 2.83, 2 at 2.92 and 2 at 2.98 Å) [cuboctahedron]", "Nb2": "3 Ti (2 at 2.81 and 1 at 3.15 Å), 6 Al (2 at 2.82, 3 at 2.87 and 1 at 2.92 Å) and 3 Nb (2 at 2.89 and 1 at 3.00 Å) [cuboctahedron]", "Al1": "6 Nb (2 at 2.82, 3 at 2.87 and 1 at 2.98 Å), 3 Al (2 at 2.83 and 1 at 2.99 Å) and 3 Ti (2 at 2.85 and 1 at 2.97 Å) [cuboctahedron]", "Al2": "4 Al (2 at 2.80 and 2 at 2.83 Å), 4 Ti (2 at 2.82 and 2 at 2.89 Å) and 4 Nb (2 at 2.83 and 2 at 2.92 Å) [cuboctahedron]"}, "shortest_distances_of_other_pairs_Å": {"Ti–Ti": 3.81}, "lowest_mixture_of_other_formulas": [{"formula": "TiNbAl2", "space_group": "P4/mmm", "share_of_atoms": 0.667, "formation_energy_eV_per_atom": -0.428, "structure_is_from": "Alexandria"}, {"formula": "Nb2Al", "space_group": "P4_2/mnm", "share_of_atoms": 0.167, "formation_energy_eV_per_atom": -0.349, "structure_is_from": "the Materials Project"}, {"formula": "TiNbAl", "space_group": "P6_3/mmc", "share_of_atoms": 0.167, "formation_energy_eV_per_atom": -0.377, "structure_is_by_analogy": true}], "energy_above_that_mixture_meV_per_atom": 39}, "structure": {"cell": {"a": 9.288, "b": 3.808, "c": 8.955, "beta": 109.33}, "sites": [["Ti", "4i", 0.3367, 0, 0.7878], ["Nb", "2a", 0, 0, 0], ["Nb", "4i", 0.329, 0, 0.4337], ["Al", "4i", 0.0022, 0, 0.3337], ["Al", "4i", 0.3334, 0, 0.1097]], "relaxed_in": "r²SCAN", "before_relaxation": {"source": "a calculated one from the Alexandria database", "space_group": "C2/m", "cell": {"a": 9.323, "b": 3.806, "c": 9.002, "beta": 109.28}, "sites": [["Ti", "4i", 0.3365, 0, 0.7873], ["Nb", "2a", 0, 0, 0], ["Nb", "4i", 0.3295, 0, 0.434], ["Al", "4i", 0.0028, 0, 0.3335], ["Al", "4i", 0.3335, 0, 0.1096]]}}, "repeats": [{"of": "relaxation and ground state", "report": ["VASP relaxed Ti₂Nb₃Al₄ again in r²SCAN, from our DFT code's structure but with its own starting spins, with VASP's own PAW files and energies of the elements. Our DFT code's values are in brackets.", "It has space group C2/m, with a = 9.290 Å (9.288 Å), b = 3.802 Å (3.808 Å), c = 8.962 Å (8.955 Å), β = 109.35° (109.33°), and no atom shifted by more than 0.007 Å within the cell.", "Formation energy: −0.369 eV per atom (−0.367).", "Volume: 16.59 Å³ per atom (16.60).", "Gap: 0.00 eV (0.00)."], "run_times": {"this_calculation": ["The learned potential PET-OMat, finite-difference Hessian to precondition DFT's relaxation, 2 runs (9 atoms): 10 to 12 s each on 4 vCPUs (AMD EPYC)."]}}], "notes_on_the_results": {"notes": ["No lower state came from starting with parallel or opposed spins."]}, "run_times": {"relaxation_and_ground_state": ["The learned potential PET-MAD, first guess at the structure, which DFT may not use (9 atoms): 14 s on 4 vCPUs (AMD EPYC).", "Our DFT code, r²SCAN single point, 3 runs (9 atoms): from 10 s (240 k-points, light settings) to 13 s (72 k-points, spin-polarised) on 4 vCPUs (AMD EPYC), summing to 34 s.", "Our DFT code, r²SCAN single point, 9 runs: from 8 s (9 atoms, 675 k-points) to 21 s (18 atoms, 120 k-points, spin-polarised, light settings) on 16 vCPUs (AMD EPYC), summing to 1.9 min.", "Our DFT code, r²SCAN relaxation (9 atoms, 240 k-points, 7 steps): 14 s on 16 vCPUs (AMD EPYC).", "Our DFT code, r²SCAN single point with band energies (9 atoms, 300 k-points, bands at 432 k-points): 12 s on 16 vCPUs (AMD EPYC).", "Together these used 41 vCPU-minutes."]}}